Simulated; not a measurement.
{"formula": "GaAlP2", "space_group": "I-42d", "property": "point defect", "of": {"defect": "Al vacancy"}, "method": {"name": "r²SCAN supercell at one k-point, searched from several starting structures in PBEsol, corrected for its size, and set against HSE06's band edges", "program": "VASP 6.6.1, with our DFT code for the band edges and the permittivity, and pydefect 0.10.1 for the correction", "known_error": "This sort of defect wasn't checked systematically, but donors' levels deeper than 0.1 eV were 0.4 eV from measured ones on average, and anion vacancies' 0.6 eV; formation energies were 0.5 eV off for Schottky and Frenkel pairs, nearly all in halides, and a like calculation of neutral oxygen vacancies was 0.8 eV off."}, "notes": ["At a charge of −1 or above, the vacancy's holes can bond the anions around it in many ways. So further starting structures brought those anions together, or moved one towards the empty site. The most promising new structures, if any, were also relaxed in r²SCAN, and count where it finds them clearly lower. A still lower one isn't ruled out.", "The remaining notes are on the crystal's structure and ground state.", "The gap in r²SCAN is typically 20 to 30% too narrow, by our tests."], "caution": "Some of these results are doubtful; see the notes after them.", "structure": {"cell": {"a": 5.465, "c": 10.935}, "sites": [["Ga", "4a", 0, 0, 0], ["Al", "4b", 0, 0, 0.5], ["P", "8d", 0.2496, 0.25, 0.125]], "relaxed_in": "r²SCAN", "starting_structure": "a calculated one from the Alexandria database"}, "values": {"host_band_gap_eV": 2.28, "stable_charges": [3, 1, -1, -2, -3], "further_charges_may_be_stable": true, "transition_levels": [{"charges": "+3/+1", "above_valence_band_eV": 0.63, "below_conduction_band_eV": 1.65}, {"charges": "+1/-1", "above_valence_band_eV": 1.11, "below_conduction_band_eV": 1.17}, {"charges": "-1/-2", "above_valence_band_eV": 1.19, "below_conduction_band_eV": 1.1}, {"charges": "-2/-3", "above_valence_band_eV": 1.68, "below_conduction_band_eV": 0.61}], "formation_energy_with_fermi_level_at_valence_band_top_eV": {"+3": 1.21, "+2": 1.91, "+1": 2.48, "0": 3.84, "-1": 4.7, "-2": 5.88, "-3": 7.56}, "formation_energy_with_fermi_level_in_mid_gap_eV": 3.56, "growth_for_these_energies": {"favours_the_defect": "most", "chemical_potentials_from_elements_at_0_K_eV": {"Al": -1.49}, "in_equilibrium_with": ["elemental P", "solid AlP from the Materials Project"]}, "opposite_growth": {"chemical_potentials_from_elements_at_0_K_eV": {"Al": -0.44}, "in_equilibrium_with": ["elemental Ga", "solid AlP from the Materials Project", "solid GaP from the Materials Project"], "adds_to_formation_energy_eV": 1.05}, "unpaired_electrons": {"+3": 0, "+1": 0, "-1": 2, "-2": 1, "-3": 0}, "capture_of_a_carrier": {"charge_before": -2, "captures": "hole", "zero_phonon_line_eV": 1.19, "relaxation_energy_eV": 0.17, "mean_phonon_energy_meV": 26, "huang_rhys_factor": 6.5, "classical_barrier_to_nonradiative_capture_eV": 1.51, "emission_peak_if_radiative_eV": 1.02, "emission_width_at_300_K_eV": 0.23}}, "ground_state": {"method": "r²SCAN", "program": "our DFT code", "energy_above_hull_meV_per_atom": 4, "magnetic_order": "none"}, "notes_on_the_results": {"notes": ["Charges from +3 to −3 were calculated, in a supercell of 48 atoms whose images lie 10.2 Å apart. There, at one mean-value k-point, away from Γ, VASP relaxed 41 defect structures with PBEsol, and then, with r²SCAN, the best at each charge that the defect held. A relaxation stops, often at its first step in the second functional, once it is predicted to gain under 4 meV more in the first or 8 meV in the second, and that gain is counted. One that runs out of steps may have up to 50 meV left. The size correction (after Kumagai and Oba) uses a static permittivity of 10.4.", "Aligned by the mean electrostatic potential, HSE06's valence-band top lies 0.29 eV below r²SCAN's, and its conduction-band bottom 0.08 eV above r²SCAN's, whose gap is 1.92 eV with the supercell's settings. Unless it is said below, a deep level stays put while those edges move, so its depth changes by that edge's shift.", "The level (+3/+1) takes more than one electron at once, but there the charge +2 lies 0.07 eV higher, so near that a negative U isn't shown. The level (+1/−1) takes more than one electron at once (negative U), and there the charge 0 lies 0.25 eV higher.", "At a charge of −3, its 4 nearest P (at first 2.37 Å away) move about 0.15 Å inwards. At a charge of −2, with one unpaired electron and 67% of the atoms' spin on two P, its 4 nearest P (at first 2.37 Å away) move about 0.1 Å inwards. At a charge of −1, with two unpaired electrons and 64% of the atoms' spin on three P, its 4 nearest P (at first 2.37 Å away) move about 0.05 Å inwards. At a charge of +1, one P atom nearby moves 2.4 Å, into the empty site, and then has 3 P at 2.26 Å. At a charge of +3, one P atom nearby moves 2.3 Å, into the empty site, and then has 3 P at 2.26 Å.", "These energies put the crystal 4 meV per atom above its competing phases of other formulas, which is within the functional's error, so it is taken as level with them, which narrows the chemical potentials' range or fixes them.", "At a charge of −2 the defect can capture a hole from the valence-band top, which frees 1.19 eV. The atoms then move, by 2.0 amu^½ Å in mass-weighted distance, and give 0.17 eV to phonons, so the emission peaks at 1.02 eV. Of that relaxation, 0.03 eV is the correction for the cell's size, mostly for the ions' polarisation beyond it. The motion and its forces are only those within the cell. By the forces that set off that motion, the phonons' mean energy is 26 meV, and so the Huang–Rhys factor is 6.5. That makes the band 0.16 eV wide at half its height in the cold, and 0.23 eV at 300 K. The two states' parabolas cross 1.5 eV up, which is the classical barrier to capture without light. Any error in HSE06's gap passes into these energies. Stiff modes rule the phonons' mean energy, so the Huang–Rhys factor is a lower bound. In our tests in GaN, this method's emission peaks were 0.15 to 0.9 eV too low.", "The size correction reaches 2.3 eV, so the energy at a charge of −3 is less sure. Each charge's spin was chosen at a k-point that splits degenerate levels, and in PBEsol unless another came close there, so a higher one may be the true one. At a charge of +1 and +3 it has in effect become P on Al's site beside a vacancy of P. No barrier to that change was calculated, so a plain vacancy may persist, with other levels. Only the nearest neighbours are listed, so longer bonds may be left out.", "Another form of this crystal is 1 meV per atom lower, so this one may be unstable to a distortion that this supercell can't hold."]}, "run_times": {"this_property": ["Our DFT code, r²SCAN single point (8 atoms, 75 k-points): 6 s on 4 vCPUs (AMD EPYC).", "Our DFT code, HSE06 single point with band energies (8 atoms, 75 k-points, bands at 3 k-points): 28 s on 16 vCPUs (AMD EPYC).", "Our DFT code, r²SCAN single point with band energies (8 atoms, 147 k-points, bands at 4 k-points): 9 s on 4 vCPUs (AMD EPYC).", "Our DFT code, r²SCAN DFPT Γ-point phonons, permittivity and Born charges with their ground state (8 atoms, 5×5×5 k-mesh, further k-points of its own for the field's response): 27 s on 16 vCPUs (AMD EPYC).", "pydefect, finite-size charge corrections, 49 runs: 2 to 3 s each on 4 vCPUs (AMD EPYC), summing to 1.7 min.", "Its runs, timed or not, include those on the perfect crystal, and any on an element, but not those behind its hull of competing phases."]}}